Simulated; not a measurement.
{"formula": "NbPt", "space_group": "Pmma", "property": "core-level shift in X-ray photoemission", "of": {"line": "Pt 4f", "reference": "platinum, in space group 225"}, "method": {"name": "r²SCAN without spin–orbit coupling, with a core electron lifted to the Fermi level on one atom in a supercell of 32 atoms, and the valence electrons relaxed (ΔSCF). Our own script subtracts the reference crystal's result", "program": "VASP 6.6.1", "known_error": "Our only tests on magnets were ten lines of Fe, Co, Ni, NiO, Co₃Sn₂S₂, CuBi₂O₄ and VN (to which r²SCAN gives moments), of which divalent Cu's lay 1.5 eV below the measured one, and the others from 0.7 below to 0.4 above, while in ionic oxides without moments most lines were about 1 eV too high."}, "notes": ["A positive shift is a higher binding energy than the reference's. The initial-state part is from the level's depth in the ground state, and the screening part is positive where the hole is screened less well than in the reference. Satellites, vibrations and surfaces are left out.", "The level's depth is from the crystal's own cell, and the screening part from two runs of the supercell with the same settings, with the hole and without. There the hole's atom is a species of its own, and the others may have softer PAW files.", "The reference was calculated at its measured structure.", "The remaining notes are on the crystal's structure and ground state.", "A real form can lie above another if it is made at high pressure or temperature. DFT can also misrank two forms, as r²SCAN puts rutile above anatase, and hcp Co above bcc."], "caution": "The crystal's structure or ground state is in some doubt; see the notes after the results.", "structure": {"cell": {"a": 4.644, "b": 2.781, "c": 5.036}, "sites": [["Nb", "2e", 0.25, 0, 0.1795], ["Pt", "2f", 0.25, 0.5, 0.6727]], "relaxed_in": "r²SCAN", "starting_structure": "a calculated one from the Materials Project"}, "values": {"binding_energy_from_the_fermi_level_eV": 72.21, "binding_energy_shift_eV": 1.14, "initial_state_part_eV": 0.67, "screening_part_eV": 0.47, "counted_from": "the Fermi level", "reference_counted_from": "the Fermi level"}, "ground_state": {"method": "r²SCAN", "program": "our DFT code", "energy_above_hull_meV_per_atom": 20, "magnetic_order": "ferromagnetic", "kind_of_order_is_decided_in_this_method": false}, "notes_on_the_results": {"notes": ["The spins were started in the crystal's ferromagnetic order. The reference, platinum, is calculated with no moments allowed, so any shift includes what the moments themselves do.", "The remaining notes are on the crystal's structure and ground state.", "The crystal lies 20 meV per atom above another structure of this formula, one built by analogy with a form of VPt, in space group P4/mmm.", "The magnetic order is undecided, since the lowest states are too close to rank with confidence. DFT often gives a metal weak moments that the real one lacks, so this one's may not be real."]}, "run_times": {"this_property": ["VASP, r²SCAN ground state with its core levels, 2 runs: 17 s (1 atom, 24×24×24 k-mesh) and 8.0 min (4 atoms, 3,060 k-points, spin-polarised) on 16 vCPUs (AMD EPYC).", "VASP, r²SCAN ΔSCF core-level binding energy from a ground state and a core-hole run, 2 runs: 4.8 min (27 atoms, 4×4×4 k-mesh) and 23 min (32 atoms, 45 k-points, spin-polarised) on 16 vCPUs (AMD EPYC).", "Together these used 9.7 vCPU-hours.", "Its runs, timed or not, include those on its reference."]}}